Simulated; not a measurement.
{"formula": "Pt2Se3S", "space_group": "P-3m1", "property": "effective masses", "method": {"name": "r²SCAN+rVV10 without spin–orbit coupling or phonons, as the bare bands' conductivity masses, averaged over each edge's carriers at 300 K", "program": "The DFT code and BoltzTraP2 26.3.1", "known_error": "Our tests don't cover masses that fail their checks, or that are from a gap under 0.1 eV."}, "caution": "Some of these results are doubtful; see the notes after them.", "structure": {"cell": {"a": 7.353, "c": 5.3}, "sites": [["Pt", "1a", 0, 0, 0], ["Pt", "3e", 0.5, 0, 0], ["Se", "6i", 0.166, 0.834, 0.2529], ["S", "2d", "1/3", "2/3", 0.7886]], "relaxed_in": "r²SCAN+rVV10", "starting_structure": "a calculated one from the Alexandria database"}, "values": {"electron_mass_mₑ": null, "hole_mass_mₑ": null}, "ground_state": {"method": "r²SCAN+rVV10", "program": "dft", "energy_above_hull_meV_per_atom": 4, "magnetic_order": "none"}, "notes_on_the_results": {"notes": ["Carrier masses, by BoltzTraP2 on the DFT code's bands in r²SCAN+rVV10 without spin–orbit coupling, whose gap is 0.07 eV. They are averaged over the carriers in all of a band edge's valleys at 300 K, with one relaxation time. Below, k is in the reciprocal axes of the conventional cell. The figures in these notes are only a guide, and aren't given as values.", "Electrons, whose edge lies at a point near k = (0.43, 0, 0.31): 0.26 mₑ in the ab plane and 0.22 along c, with a harmonic mean of 0.25. Their density-of-states mass, with all bands and valleys, is 0.82 mₑ. At the edge's own wavevector, the next band lies 0.70 eV higher. Among the states within 0.1 eV of the edge, that vertical distance falls to about 0.42 eV.", "Holes, whose edge lies at Γ: 1.02 mₑ in the ab plane and 0.32 along c, with a harmonic mean of 0.59. Their density-of-states mass, with all bands and valleys, is 0.75 mₑ. At the edge's own wavevector, the next band lies 1.14 eV lower. Among the states within 0.1 eV of the edge, that vertical distance falls to about 1.03 eV.", "With a gap under 0.1 eV the masses are unsure, since a slight error in the levels could close it, or change a light mass greatly.", "The remaining notes are on the crystal's structure and ground state.", "In r²SCAN+rVV10, a gap as narrow as this crystal's is often half the real one, or less."]}, "run_times": {"this_property": ["r²SCAN+rVV10 single point with band energies, 6 runs (12 atoms, 150 k-points): from 7 s (bands at 31 k-points) to 23 s (bands at 320 k-points) on 16 vCPUs (AMD EPYC), summing to 95 s.", "r²SCAN+rVV10 single point with band energies (12 atoms, 150 k-points, bands at 1 k-point): 16 s on 4 vCPUs (AMD EPYC).", "BoltzTraP2, band interpolation and Boltzmann transport (12 atoms, 3 bands, 706 irreducible k-points): 20 s on 4 vCPUs (AMD EPYC).", "Together these used 28 vCPU-minutes."]}}